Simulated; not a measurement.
{"formula": "CrMnFeGa", "space_group": "I-4m2", "property": "electric field gradients and quadrupole couplings", "method": {"name": "r²SCAN", "program": "dft", "known_error": "In our tests on 74 crystals, none a known magnet or with a U, 83 quadrupole couplings lay typically 10% from the measured ones, but small ones can be far off, and in four salts with nearly degenerate d orbitals Fe's Mössbauer splittings were mostly 1.6 to 3 times too large."}, "notes": ["The gradients are for atoms at rest. Vzz is the tensor's principal value of largest size. A coupling is the size of eQVzz/h, for the isotope's tabulated quadrupole moment Q (Stone, IAEA, INDC(NDS)-0833, 2021).", "The gradients are those of the magnetic state, whose order, uneven filling of the orbitals or slight distortion can give a site a gradient or an asymmetry that the structure's symmetry forbids. Where it makes a site's atoms differ, the largest is given. An NQR line leaves out the hyperfine field of that order, which would split it.", "The remaining notes are on the crystal's structure and ground state.", "r²SCAN puts the magnetic metals Cr, Fe and Co too low in energy beside many of their compounds, so one that has been made can seem unstable, most of all where that element is among its competing phases.", "r²SCAN can give a metal moments that are too large, or that the real one lacks, and can choose the wrong order."], "caution": "Some of these results are doubtful; see the notes after them.", "values": {"sites": {"Cr": {"Vzz_1e21_V_per_m2": -1.42, "asymmetry": 0.0, "isotope": "53Cr", "quadrupole_coupling_size_MHz": 5.15, "highest_NQR_line_MHz": 2.57}, "Mn": {"Vzz_1e21_V_per_m2": 0.93, "asymmetry": 0.0, "isotope": "55Mn", "quadrupole_coupling_size_MHz": 7.39, "highest_NQR_line_MHz": 2.22}, "Fe": {"Vzz_1e21_V_per_m2": 5.16, "asymmetry": 0.0}, "Ga": {"Vzz_1e21_V_per_m2": -1.77, "asymmetry": 0.0, "Vzz_axis": "along c", "isotope": "69Ga", "quadrupole_coupling_size_MHz": 7.31, "highest_NQR_line_MHz": 3.66}}}, "structure": {"cell": {"a": 3.771, "c": 7.476}, "sites": [["Cr", "2a", 0, 0, 0], ["Mn", "2c", 0, 0.5, 0.25], ["Fe", "2d", 0, 0.5, 0.75], ["Ga", "2b", 0, 0, 0.5]], "relaxed_in": "r²SCAN", "starting_structure": "a calculated one from the Open Quantum Materials Database"}, "ground_state": {"method": "r²SCAN", "program": "dft", "energy_above_hull_meV_per_atom": 87, "magnetic_order": "ferrimagnetic"}, "notes_on_the_results": {"notes": ["By Löwdin's projections, Ga's p orbital along the axis of Vzz holds 1.05 electrons, and the two across it 0.96 each on average. These counts move charge from anions to cations, so they compare only between sites with like neighbours, and to about 0.03 electron. In our tests an imbalance of under 0.2 electron followed the gradient poorly.", "At Cr, Mn and Fe, a coarser mesh of k-points may change the gradient by up to a quarter, or by 0.04 × 10²¹ V/m² where it is small.", "The remaining notes are on the crystal's structure and ground state.", "The crystal's relaxation began in space group F-43m with 4 atoms in the primitive cell, and didn't keep that symmetry."]}, "run_times": {"this_property": ["r²SCAN single point with electric field gradients, 2 runs (8 atoms, spin-polarised): 73 s (1,728 k-points) and 2.2 min (3,872 k-points) on 16 vCPUs (AMD EPYC).", "r²SCAN single point (8 atoms, 800 k-points, spin-polarised): 4.4 min on 4 vCPUs (AMD EPYC).", "Together these used 73 vCPU-minutes."]}}